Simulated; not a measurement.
{"formula": "La3NiZn", "space_group": "C2/m", "property": "optical response and colour of a metal", "method": {"name": "r²SCAN", "program": "dft", "known_error": "In our tests on 21 metals, its reflectance near 633 nm missed the measured one by 4 percentage points in the median, but by 19 to 28 in copper, TiN and AuAl₂, and in an earlier test by 38 in VN."}, "notes": ["The spectrum is that of independent particles, without local fields or spin–orbit coupling. The free electrons' damping isn't calculated, but taken as 0.1 eV. The transitions between bands are smeared by 0.1 eV, and their lifetimes, which would smooth peaks and dips, are left out.", "A reflectance is a flat surface's at normal incidence, and the colour is that of its mirror reflection in daylight. They and ε are means over polarisations. The film is free-standing and has that mean ε, and the sunlight is AM1.5G. The sphere is far smaller than the wavelength, and a value for a range is a mean over photon energy.", "r²SCAN misplaces the f levels of La, so the transitions from or to them are unreliable.", "The lowest plasmon is taken as the first energy at which ε₁ rises through zero with an ε₂ under 2, or under 5 if that zero is sharp. The strongest peak of energy loss can lie far higher. Over 8 eV ε₁ often grazes zero, so the plasmon can be many eV wide, and another zero could have counted. Its energy hasn't been tested against measurement."], "values": {"unscreened_plasma_energy_of_free_electrons_eV": 2.16, "least_unscreened_plasma_energy_over_polarisations_eV": 1.89, "polarisation_of_plasmon_and_onset": "in the direction in which the crystal conducts best", "lowest_plasmon_eV": 11.23, "interband_onset_eV": null, "reflectance_percent": {"450 nm": 63, "550 nm": 64, "633 nm": 63, "650 nm": 63}, "permittivity_at_633_nm": {"ε1": -6.2, "ε2": 25}, "interband_ε2": {"0.5 eV": 87, "0.75 eV": 58, "1 eV": 45, "1.25 eV": 42, "1.5 eV": 35, "2 eV": 25, "3 eV": 10, "5 eV": 5.7}, "plasmonic_quality_−ε1/ε2_at_633_nm": 0.25, "colour_CIELAB": {"L*": 84, "a*": -2, "b*": 1, "C*": 2}, "sunlight_absorbed_by_an_opaque_piece_percent": 35, "daylight_through_a_10_nm_film_percent": 18, "width_of_hyperbolic_range_eV": 0.0, "absorption_of_a_small_sphere_in_water_um2_per_um3": {"400 to 700 nm": 15, "700 to 1350 nm": 3.8}, "mean_interband_ε2_from_800_to_2500_nm": 50}, "structure": {"cell": {"a": 9.171, "b": 6.765, "c": 9.684, "beta": 119.93}, "sites": [["La", "4i", 0.1009, 0, 0.3161], ["La", "4i", 0.3003, 0, 0.6972], ["La", "4i", 0.2733, 0, 0.0863], ["Ni", "4g", 0, 0.3007, 0], ["Zn", "4h", 0, 0.3184, 0.5]], "relaxed_in": "r²SCAN", "starting_structure": "a calculated one from the Alexandria database"}, "ground_state": {"method": "r²SCAN", "program": "dft", "energy_above_hull_meV_per_atom": 24, "magnetic_order": "none"}, "notes_on_the_results": {"notes": ["The free electrons' plasma energy is 2.16 eV (2.4 along b, 2.1 nearly perpendicular to the ab plane and 1.9 at 9° from a). The plasmon is given for light polarised in the direction in which the crystal conducts best. With the transitions between bands, the lowest plasmon lies at 11.23 eV, where that polarisation's ε₁ rises through zero and ε₂, with the free electrons' part, is 0.60.", "For light polarised in the direction in which the crystal conducts best, the ε₂ of the transitions between bands is already over 1 at 0.3 eV, the lowest energy that is looked at, so no onset is given. A clear window, in which it stays under 1 just above the plasmon, is looked for only where the plasmon lies under 5 eV.", "At 633 nm, depending on the polarisation, the reflectance runs from 60 to 65%, a contrast of 5 points.", "The absorption of a small sphere of it in water has no strong, clear peak between 0.5 and 5 eV, but rises to 96 μm² per μm³ by 5 eV. The sphere's plasmon needs ε₁ near −3.5 and a small ε₂.", "From 0.3 eV, the lowest energy that is looked at, to 1.49 eV, ε₁ is negative for one polarisation and positive for another. But to count as hyperbolic it has to be larger in size than ε₂ in both, and no such range is 0.05 eV wide. Within that stretch it comes nearest at 0.96 eV, where ε is −16 + 49i along b and 12 + 43i at 49° from a."]}, "run_times": {"this_property": ["r²SCAN single point with independent-particle optics (10 atoms, 288 k-points, 144-point k-mesh for the optics, 218 bands, k·p interpolation between the k-points): 95 s on 16 vCPUs (AMD EPYC)."]}}